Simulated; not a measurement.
{"formula": "HfTiMnIn", "space_group": "P4mm", "property": "optical response and colour of a metal", "method": {"name": "r²SCAN", "program": "dft", "known_error": "In our tests on 21 metals, its reflectance near 633 nm missed the measured one by 4 percentage points in the median, but by 19 to 28 in copper, TiN and AuAl₂, and in an earlier test by 38 in VN."}, "notes": ["The spectrum is that of independent particles, without local fields or spin–orbit coupling. The free electrons' damping isn't calculated, but taken as 0.1 eV. The transitions between bands are smeared by 0.1 eV, and their lifetimes, which would smooth peaks and dips, are left out.", "A reflectance is a flat surface's at normal incidence, and the colour is that of its mirror reflection in daylight. They and ε are means over polarisations. The film is free-standing and has that mean ε, and the sunlight is AM1.5G. The sphere is far smaller than the wavelength, and a value for a range is a mean over photon energy. The dip is the lowest clear local minimum from 390 to 750 nm, and its place is only rough.", "These are the figures of the magnetic order that is given, and can change much with that order. The plasma energy and colour can be far off if the moments are false.", "The lowest plasmon is taken as the first energy at which ε₁ rises through zero with an ε₂ under 2, or under 5 if that zero is sharp. The strongest peak of energy loss can lie far higher. Over 8 eV ε₁ often grazes zero, so the plasmon can be many eV wide, and another zero could have counted. Its energy hasn't been tested against measurement.", "The remaining notes are on the crystal's structure and ground state.", "r²SCAN can give a metal moments that are too large, or that the real one lacks, and can choose the wrong order."], "structure": {"cell": {"a": 3.255, "c": 6.841}, "sites": [["Hf", "1a", 0, 0, 0], ["Ti", "1a", 0, 0, 0.4263], ["Mn", "1b", 0.5, 0.5, 0.2414], ["In", "1b", 0.5, 0.5, 0.6941]], "relaxed_in": "r²SCAN", "starting_structure": "a calculated one from the Alexandria database"}, "values": {"unscreened_plasma_energy_of_free_electrons_eV": 3.67, "least_unscreened_plasma_energy_over_polarisations_eV": 1.55, "polarisation_of_plasmon_and_onset": "across c", "lowest_plasmon_eV": 14.59, "interband_onset_eV": null, "reflectance_percent": {"450 nm": 49, "550 nm": 49, "633 nm": 52, "650 nm": 51}, "permittivity_at_633_nm": {"ε1": 5.0, "ε2": 21}, "dip_in_reflectance": {"wavelength_nm": 420, "reflectance_percent": 47}, "interband_ε2": {"0.5 eV": 26, "0.75 eV": 42, "1 eV": 38, "1.25 eV": 28, "1.5 eV": 20, "2 eV": 21, "3 eV": 16, "5 eV": 10}, "colour_CIELAB": {"L*": 76, "a*": 1, "b*": 0, "C*": 1}, "sunlight_absorbed_by_an_opaque_piece_percent": 45, "daylight_through_a_10_nm_film_percent": 23, "width_of_hyperbolic_range_eV": 0.17, "absorption_of_a_small_sphere_in_water_um2_per_um3": {"400 to 700 nm": 13, "700 to 1350 nm": 5.6}, "mean_interband_ε2_from_800_to_2500_nm": 32}, "ground_state": {"method": "r²SCAN", "program": "dft", "energy_above_hull_meV_per_atom": 62, "magnetic_order": "ferrimagnetic"}, "notes_on_the_results": {"notes": ["The free electrons' plasma energy is 3.67 eV (4.4 across c and 1.5 along c). The plasmon is given for light polarised across c, where the crystal conducts best. That polarisation's ε₁ first rises through zero at 1.50 eV, but with an ε₂ of 18 that is too damped to count as a plasmon. The lowest zero that is sharp, or has little loss, is the plasmon at 14.59 eV.", "Up to 8 eV, the mean ε₂ of the transitions between bands has a local peak of 43 at 0.8 eV. For light polarised across c, the ε₂ of the transitions between bands is already over 1 at 0.3 eV, the lowest energy that is looked at, so no onset is given. A clear window, in which it stays under 1 just above the plasmon, is looked for only where the plasmon lies under 5 eV.", "At 633 nm, depending on the polarisation, it reflects 51% across c and 53% along c, a contrast of 3 points by the unrounded values.", "The absorption of a small sphere of it in water has no strong, clear peak between 0.5 and 5 eV, but rises to 53 μm² per μm³ by 5 eV. The sphere's plasmon needs ε₁ near −3.5 and a small ε₂.", "From 0.3 eV, the lowest energy that is looked at, to 0.47 eV the crystal is hyperbolic: ε₁ is negative for one polarisation and positive for another, and in both larger in size than ε₂. The loss matters least at 0.33 eV, where ε is −119 + 90i across c and 31 + 22i along c. Its upper end is set by the negative ε₁, and just beyond it ε is −45 + 46i across c."]}, "run_times": {"this_property": ["r²SCAN single point with independent-particle optics (4 atoms, 2,800 k-points, 700-point k-mesh for the optics, 72 bands, k·p interpolation between the k-points, spin-polarised): 84 s on 4 vCPUs (AMD EPYC)."]}}